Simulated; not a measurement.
{"formula": "LiSnF3", "space_group": "R3m", "property": "relaxed structure and formation energy", "method": {"name": "r²SCAN", "program": "dft", "known_error": "On oxides and halides in our tests, it missed measured formation enthalpies by 0.07 eV per atom and volumes by 1% on average. Its competing phases and elements may have used any of our builds. Put on one zero, their energies agreed within 0.13 meV per atom in nine of ten, but about one magnetic run in fifty ended in another state."}, "notes": ["A learned potential took the relaxation's first steps, and DFT finished it. No distortion of lower symmetry was looked for, except any that an order of spins or orbitals brings, so the crystal may be unstable against one.", "The values with spin–orbit coupling rest on a further run, with no atom moved. All the others leave it out.", "The hull is built from a list of measured and predicted phases of these elements, in the same method. Most of those were relaxed by a learned potential and then loosely by DFT, which in a few left the potential's cell as it was.", "The formation energy is relative to bcc Li, grey Sn and F₂ molecules.", "The gap of a halide in r²SCAN is typically 25 to 35% too narrow, by our tests."], "structure": {"cell": {"a": 5.704, "c": 7.127}, "sites": [["Li", "3a", 0, 0, 0], ["Sn", "3a", 0, 0, 0.4281], ["F", "9b", 0.1775, 0.8225, 0.8887]], "relaxed_in": "r²SCAN", "before_relaxation": {"source": "a calculated one, made by putting other elements into a structure from the Materials Project or the Crystallography Open Database and relaxing it with the learned potential PET-OMat", "space_group": "R3m", "cell": {"a": 5.78, "c": 7.472}, "sites": [["Li", "3a", 0, 0, 0], ["Sn", "3a", 0, 0, 0.4245], ["F", "9b", 0.1753, 0.8247, 0.8935]]}}, "values": {"formation_energy_eV_per_atom": -2.696, "energy_above_hull_meV_per_atom": 17, "cohesive_energy_eV_per_atom": 4.19, "band_gap_eV": 4.2, "gap_is_direct": false, "least_direct_gap_eV": 4.47, "density_g_per_cm3": 4.53, "volume_Å3_per_atom": 13.39, "magnetic_order": "none", "formation_energy_with_spin_orbit_eV_per_atom": -2.689, "band_gap_with_spin_orbit_eV": 4.18, "least_direct_gap_with_spin_orbit_eV": 4.45, "dimensions_of_bonding": 3, "is_polar": true, "nearest_neighbours_Å": {"Li–F": 1.92, "Sn–F": 2.13}, "neighbours": {"Li": "6 F (3 at 1.92 and 3 at 2.21 Å) [LiF₆ octahedron, uneven bonds, angles 74 to 104°]", "Sn": "3 F at 2.13 Å [distorted SnF₃ trigonal pyramid]", "F": "2 Li at 1.92 and 2.21 Å and 1 Sn at 2.13 Å"}, "shortest_distances_of_other_pairs_Å": {"Li–Sn": 3.05}, "lowest_mixture_of_other_formulas": [{"formula": "SnF2", "space_group": "Pbcn", "share_of_atoms": 0.6, "formation_energy_eV_per_atom": -2.406, "structure_is_from": "our own calculations"}, {"formula": "LiF", "space_group": "Fm-3m", "share_of_atoms": 0.4, "formation_energy_eV_per_atom": -3.171, "structure_is_from": "the Materials Project"}], "energy_above_that_mixture_meV_per_atom": 17}, "notes_on_the_results": {"notes": ["Through its 6 F, Li shares a face with 1 Sn, and corners with 6 Li (Li–F–Li 159°) and 3 Sn. Through its 3 F, Sn shares a face with 1 Li, and corners with 3 Li.", "The SnF₂ in the mixture lies 4 meV per atom below a measured form, which is in space group C2/c (COD 1523455).", "Another structure of this formula, one built by analogy with a form of CsSnF₃, in space group Pnma, lies 2 meV per atom below the crystal, which counts as a tie, and its volume is about 9% larger.", "No moments survive from a start with parallel spins.", "The band gap is indirect, from the zone-boundary point k = (0, 0.5, 1) to the zone-boundary point k = (0.5, 0, 0.5). The least direct gap lies at the zone-boundary point k = (0.5, 0, 0.5). Here k is in the reciprocal axes of the conventional cell."]}, "run_times": {"relaxation_and_ground_state": ["The learned potential PET-MAD, first guess at the structure, which DFT may not use (5 atoms): 10 s on 4 vCPUs (AMD EPYC).", "r²SCAN single point, 3 runs (5 atoms): from 4 s (108 k-points) to 10 s (9×9×9 k-mesh) on 4 vCPUs (Intel Xeon), summing to 19 s.", "r²SCAN relaxation (5 atoms, 128 k-points, 7 steps): 7 s on 4 vCPUs (Intel Xeon).", "r²SCAN single point with band energies, 2 runs (5 atoms, 128 k-points): 6 s (bands at 12 k-points) and 8 s (bands at 100 k-points) on 4 vCPUs (Intel Xeon).", "r²SCAN+SOC single point with band energies (5 atoms, 108 k-points, bands at 9 k-points): 6 s on 4 vCPUs (Intel Xeon).", "Together these used 3.7 vCPU-minutes."]}}